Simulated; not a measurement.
{"formula": "In2TiF6", "space_group": "C2/m", "property": "band gap", "method": {"name": "HSE06, without phonons or spin–orbit coupling, but for the values that name the coupling", "program": "dft", "known_error": "We have no test on such crystals, and in our tests on other compounds of early transition metals HSE06 was usually wider than the measured gap, mostly an edge of absorption, by 0.4 to 1.0 eV."}, "notes": ["Coordinates of k are in the reciprocal axes of the conventional cell."], "values": {"band_gap_eV": 2.1, "gap_type": "indirect", "valence_top_at": "Γ", "conduction_bottom_at": "zone-boundary point k = (0, 1, 0)", "least_direct_gap_eV": 2.31, "least_direct_gap_at": "Γ", "band_gap_with_spin_orbit_eV": 2.1}, "structure": {"cell": {"a": 6.455, "b": 7.34, "c": 6.863, "beta": 110.77}, "sites": [["In", "4i", 0.3517, 0, 0.673], ["Ti", "2a", 0, 0, 0], ["F", "4i", 0.3006, 0, 0.018], ["F", "8j", 0.0617, 0.1777, 0.2073]], "relaxed_in": "r²SCAN+U+rVV10 (U = 1.4 eV on Ti)", "starting_structure": "a calculated one from the Alexandria database"}, "ground_state": {"method": "r²SCAN+U+rVV10", "program": "dft", "energy_above_hull_meV_per_atom": 29, "band_gap_eV": 1.45, "magnetic_order": "none"}, "notes_on_the_results": {"notes": ["Spin–orbit coupling doesn't change the gap in r²SCAN on this structure, and so is taken not to change HSE06's.", "The remaining notes are on the crystal's structure and ground state.", "An estimate puts this formula's other structure higher. It rests on a stored DFT result in the DFT code's r²SCAN+U, shifted by a fit to the scale of the DFT code's r²SCAN+U+rVV10. Only the shift depends on a structure that a learned potential relaxed."]}, "run_times": {"this_property": ["HSE06 single point with band energies (9 atoms, 147 k-points, bands at 7 k-points): 23 s on 16 vCPUs (AMD EPYC).", "r²SCAN single point, 2 runs (9 atoms): 7 s (63 k-points) and 14 s (256 k-points) on 4 vCPUs (AMD EPYC).", "r²SCAN single point with band energies, 2 runs (9 atoms, 63 k-points): 7 s (bands at 18 k-points) and 13 s (bands at 135 k-points) on 4 vCPUs (AMD EPYC).", "r²SCAN+SOC single point with band energies (9 atoms, 63 k-points, with a search for the band edges over many further k-points): 10 s on 16 vCPUs (AMD EPYC).", "Together these used 12 vCPU-minutes.", "Of these, the runs added for a hybrid functional (methods run: HSE06) used 6.1 vCPU-minutes.", "Of these, the runs added for a study of the band edges with spin–orbit coupling (methods run: r²SCAN, r²SCAN+SOC) used 5.4 vCPU-minutes.", "A calculation may also rest on runs that weren't added for it."]}}